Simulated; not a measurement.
{"formula": "Ca2Rh4PtB4", "space_group": "Fmmm", "property": "plasma frequency and Fermi velocity", "method": {"name": "r²SCAN", "program": "The DFT code and BoltzTraP2 26.3.1", "known_error": "In our tests on 28 metals, its plasma frequencies missed the measured ones by 13% in the median and were mostly too high, most of all in the magnets Fe and FeSn, at 1.7 and 2.6 times the measured."}, "notes": ["BoltzTraP2 interpolated the bands from 240 irreducible k-points. The sums over the Fermi surface are at 300 K, without spin–orbit coupling. The plasma frequency is Drude's, unscreened. All electrons are taken to have one mean free path λ, which isn't calculated. Correlations that make electrons heavier are left out."], "structure": {"cell": {"a": 5.496, "b": 9.764, "c": 11.269}, "sites": [["Ca", "8i", 0, 0, 0.3567], ["Rh", "8e", 0.25, 0.25, 0], ["Rh", "8f", 0.25, 0.25, 0.25], ["Pt", "4a", 0, 0, 0], ["B", "16m", 0, 0.1631, 0.1313]], "relaxed_in": "r²SCAN", "starting_structure": "a calculated one, made by putting other elements into a structure from the Materials Project or the Crystallography Open Database and relaxing it with the learned potential PET-OMat"}, "values": {"plasma_frequency_eV": 2.48, "rms_fermi_velocity_1e5_m_per_s": 5.8, "resistivity_times_mean_free_path_1e-16_ohm_m2": 48.5, "lowest_plasma_frequency_eV": 2.04, "highest_plasma_frequency_eV": 2.71, "resistivity_times_mean_free_path_along_best_axis_1e-16_ohm_m2": 39.1, "resistivity_times_mean_free_path_along_worst_axis_1e-16_ohm_m2": 80.6}, "ground_state": {"method": "r²SCAN", "program": "dft", "energy_above_hull_meV_per_atom": 0, "magnetic_order": "none"}, "notes_on_the_results": {"notes": ["The plasma frequency is 2.71 eV along b, 2.64 along a and 2.04 along c, with a root mean square of 2.48. On their own k-mesh, these sums have 0.096 states per eV and atom at the Fermi level.", "The resistivity times λ is 39.1 × 10⁻¹⁶ Ω m² along b, 41.8 along a and 80.6 along c, with a harmonic mean of 48.5."]}, "run_times": {"this_property": ["r²SCAN single point with band energies, 3 runs (11 atoms, 7×7×7 k-mesh): from 9 s (bands at 99 k-points) to 11 s (bands at 240 k-points) on 16 vCPUs (AMD EPYC), summing to 30 s.", "BoltzTraP2, band interpolation and Boltzmann transport, 2 runs (11 atoms, 5 bands): 4 s (99 irreducible k-points) and 5 s (240 irreducible k-points) on 4 vCPUs (AMD EPYC).", "Together these used 8.6 vCPU-minutes."]}}